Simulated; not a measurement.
{"formula": "LiSr2RuO6", "space_group": "P2_1/c", "property": "Mössbauer parameters", "of": {"nucleus": "99Ru"}, "method": {"name": "r²SCAN", "program": "dft", "known_error": "In our tests its isomer shifts missed 11 measured ones by 0.06 mm/s on average, of a range of 1.9."}, "notes": ["The parameters are for atoms at rest. Velocities are for the γ ray of 89.4 keV. The coupling is eQVzz, for the excited level's tabulated quadrupole moment Q of +231 mb (Stone, IAEA, INDC(NDS)-0833, 2021).", "The hyperfine field rests on the calculated magnetic order, leaves out its orbital and dipolar parts, which can be as large, and isn't given as a value. In our tests on two oxides, with parallel spins, it was 0.9 and 2.9 times the measured one.", "The isomer shift is against Ru metal, from the density at the nucleus by a straight line that is fitted to the measured shifts of 11 sites. Four of those are complex ions, which we calculated in salts of our own choice. We haven't compared this nucleus's calculated couplings with measured ones.", "The gradients are those of the magnetic state, whose order, uneven filling of the orbitals or slight distortion can give a site a gradient or an asymmetry that the structure's symmetry forbids.", "The gradient at Ru depends on how its open d shell is filled, which spin–orbit coupling, left out here, can change. In our tests on four salts of Fe with nearly degenerate d orbitals, the splittings were mostly 1.6 to 3 times too large.", "The remaining notes are on the crystal's structure and ground state.", "Without a U, r²SCAN can turn an insulating oxide or halide with moments into a metal.", "r²SCAN can give a metal moments that are too large, or that the real one lacks, and can choose the wrong order."], "caution": "Some of these results are doubtful; see the notes after them.", "values": {"sites": {"Ru": {"isomer_shift_mm_per_s": 0.6, "quadrupole_coupling_mm_per_s": -0.03, "contact_hyperfine_field_T": null}}}, "structure": {"cell": {"a": 5.56, "b": 5.507, "c": 9.551, "beta": 125.53}, "sites": [["Li", "2a", 0, 0, 0], ["Sr", "4e", 0.2501, 0.0065, 0.7493], ["Ru", "2d", 0.5, 0, 0.5], ["O", "4e", 0.2199, 0.0011, 0.2608], ["O", "4e", 0.2741, 0.7307, 0.0212], ["O", "4e", 0.2923, 0.2503, 0.0208]], "relaxed_in": "r²SCAN", "starting_structure": "a calculated one from the Alexandria database"}, "ground_state": {"method": "r²SCAN", "program": "dft", "energy_above_hull_meV_per_atom": 11, "magnetic_order": "ferromagnetic"}, "notes_on_the_results": {"notes": ["At Ru, a coarser mesh of k-points changes the quadrupole coupling by 0.01 mm/s.", "So its gradient, in 10²¹ V/m², isn't given as a value: Vzz = −0.41 at 40° to its shortest bond (to O) and η = 0.54.", "At Ru the calculation gives a contact hyperfine field of −19.4 T, counted as positive along the crystal's net spin moment.", "By Löwdin's projections, Ru's d orbitals hold 5.87 electrons, and dxy + dx²−y² − (dxz + dyz)/2 − dz² is −0.02, with z along the axis of Vzz. These counts move charge from anions to cations, so they compare only between sites with like neighbours, and to about 0.03 electron. A positive imbalance makes Vzz more positive, but uneven p orbitals, which aren't counted, often outweigh it.", "The remaining notes are on the crystal's structure and ground state.", "The ground state leaves out spin–orbit coupling, which is strong on Ru, and can change or remove the moments, and with them the order and any gap."]}, "run_times": {"this_property": ["r²SCAN single point with electric field gradients, 2 runs (20 atoms, spin-polarised): 85 s (378 k-points) and 2.8 min (768 k-points) on 16 vCPUs (Intel Xeon).", "r²SCAN single point (20 atoms, 480 k-points, spin-polarised): 2.5 min on 16 vCPUs (Intel Xeon).", "Together these used 1.8 vCPU-hours."]}}